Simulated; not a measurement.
{"series": "ZrO2 with n Ti on cation sites, in a cell of 32 formula units, as a (111) film at -2% strain", "what_changes": "the number n", "about": "These values are gathered from the members' own records, and the series may have further members that aren't given here. A pair of members is compared in the methods that have both. The methods disagree on it if two put it in opposite orders, each by more than any stated margin, and it's otherwise too close to tell if one is within that margin. Signs are counted likewise. A percentage is null where the mean size is within the margin. Agreement between methods doesn't show that they're right.", "quantities": [{"quantity": "the monoclinic (P2₁/c) phase's energy over that of the polar phase in the film's named orientation, in meV per formula unit"}, {"quantity": "the tetragonal (P4₂/nmc) phase's energy over that of the polar phase in the film's named orientation, in meV per formula unit"}, {"quantity": "the best-oriented polar phase's energy over that of the polar phase in the film's named orientation, in meV per formula unit"}, {"quantity": "the polar phase's gap, in eV", "methods_and_checks": ["DFT, from structures that the learned potential PET-MAD proposed. Each semilocal functional has its own relaxations, and any other method is a single point on those of r²SCAN+rVV10. A film is a bulk cell, strained from its own composition's stress-free polar phase. The gap counts a defect's level. The nearest checks against measurements follow. The HSE06 gap, against a film of Hf0.5Zr0.5O2: 6% too high on 1 value (mark 10%). This met our marks."], "agreement": {"margin": 0.03, "all methods": {"on_each_pair's_order": {"agree": 3, "disagree": 0}}}}, {"quantity": "the barrier to uniform reversal by the tetragonal structure, in meV per formula unit"}, {"quantity": "the barrier to uniform reversal across the cation planes, in meV per formula unit"}, {"quantity": "the barrier on the lowest free path found, in meV per formula unit"}, {"quantity": "the polarisation that reverses by the tetragonal structure, in μC/cm²", "methods_and_checks": ["DFT, from structures that the learned potential PET-MAD proposed. Each semilocal functional has its own relaxations, and any other method is a single point on those of r²SCAN+rVV10. A film is a bulk cell, strained from its own composition's stress-free polar phase. The nearest checks against measurements follow, for r²SCAN+rVV10. The polarisation by the tetragonal route, against spontaneous ones inferred from Y-doped HfO2 films: 12% off on 3 values (mark 20%). This met our marks. That polarisation, against √3 times the remanent one of (111) HfO2 films with Ce, Y or Zr: 2.1 times as large on 5 values (mark 20%); the changes are 46% off; 2 of 2 go the right way. This missed our marks. A remanent value counts only the part of a film that is polar and switches."], "agreement": {"margin": 0.3, "all methods": {"on_each_pair's_order": {"agree": 0, "disagree": 3}}}}, {"quantity": "the polarisation that reverses across the cation planes, in μC/cm²", "methods_and_checks": ["DFT, from structures that the learned potential PET-MAD proposed. Each semilocal functional has its own relaxations, and any other method is a single point on those of r²SCAN+rVV10. A film is a bulk cell, strained from its own composition's stress-free polar phase. The nearest checks against measurements follow, for r²SCAN+rVV10. The polarisation by the tetragonal route, against spontaneous ones inferred from Y-doped HfO2 films: 12% off on 3 values (mark 20%). This met our marks. That polarisation, against √3 times the remanent one of (111) HfO2 films with Ce, Y or Zr: 2.1 times as large on 5 values (mark 20%); the changes are 46% off; 2 of 2 go the right way. This missed our marks. A remanent value counts only the part of a film that is polar and switches."], "agreement": {"margin": 0.3, "all methods": {"on_each_pair's_order": {"agree": 1, "disagree": 0, "too_close_to_tell": 2}}}}]}